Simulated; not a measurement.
{"formula": "Ba3SnN", "space_group": "Pm-3m", "property": "relaxed structure and formation energy", "method": {"name": "r²SCAN+rVV10", "program": "dft"}, "notes": ["A learned potential took the relaxation's first steps, and DFT finished it. No distortion of lower symmetry was looked for, except any that an order of spins or orbitals brings, so the crystal may be unstable against one.", "The values with spin–orbit coupling rest on a further run, with no atom moved and the spins started along c. All the others leave it out.", "The hull is built from a list of measured and predicted phases of these elements, in the same method. Most of those were relaxed by a learned potential and then loosely by DFT, which in a few left the potential's cell as it was.", "The states at the Fermi level are averaged over about 0.1 eV.", "The formation energy is relative to bcc Ba, grey Sn and N₂ molecules."], "caution": "Some of these results are doubtful; see the notes after them.", "values": {"formation_energy_eV_per_atom": -0.726, "energy_above_hull_meV_per_atom": 68, "cohesive_energy_eV_per_atom": 3.71, "band_gap_eV": 0.0, "states_at_fermi_level_per_eV_per_atom": 1.14, "unenhanced_sommerfeld_coefficient_mJ_per_K2_per_mol_of_atoms": 2.69, "density_g_per_cm3": 5.44, "volume_Å3_per_atom": 33.27, "magnetic_order": "ferromagnetic", "kind_of_order_is_decided_in_this_method": false, "net_moment_μB_per_formula_unit": 0.78, "formation_energy_with_spin_orbit_eV_per_atom": -0.732, "band_gap_with_spin_orbit_eV": 0.0, "states_at_fermi_level_with_spin_orbit_per_eV_per_atom": 1.28, "dimensions_of_bonding": 3, "is_polar": false, "nearest_neighbours_Å": {"Ba–N": 2.75, "Ba–Sn": 3.89}, "neighbours": {"Ba": "2 N at 2.75 Å (180° apart), 8 Ba at 3.89 Å and 4 Sn at 3.89 Å", "Sn": "12 Ba at 3.89 Å [cuboctahedron]", "N": "6 Ba at 2.75 Å [NBa₆ octahedron]"}, "lowest_mixture_of_other_formulas": [{"formula": "Ba9Sn3N2", "space_group": "P-3m1", "share_of_atoms": 0.84, "formation_energy_eV_per_atom": -0.795, "structure_is_from": "Alexandria"}, {"formula": "BaN2", "space_group": "C2/c", "share_of_atoms": 0.12, "formation_energy_eV_per_atom": -0.758, "structure_is_from": "the Materials Project"}, {"formula": "BaSn", "space_group": "Cmcm", "share_of_atoms": 0.04, "formation_energy_eV_per_atom": -0.87, "structure_is_from": "the Materials Project"}], "energy_above_that_mixture_meV_per_atom": 68}, "structure": {"cell": {"a": 5.499}, "sites": [["Ba", "3c", 0, 0.5, 0.5], ["Sn", "1a", 0, 0, 0], ["N", "1b", 0.5, 0.5, 0.5]], "relaxed_in": "r²SCAN+rVV10", "before_relaxation": {"source": "a calculated one from the Alexandria database", "space_group": "Pm-3m", "cell": {"a": 5.591}, "sites": [["Ba", "3c", 0, 0.5, 0.5], ["Sn", "1a", 0, 0, 0], ["N", "1b", 0.5, 0.5, 0.5]]}}, "notes_on_the_results": {"notes": ["Another structure of this formula, one from Alexandria in space group P6_3/mmc, lies 54 meV per atom below the crystal. That structure has a formation energy of −0.780 eV per atom and 33.6 Å³ per atom, and is listed with 10 atoms in its primitive cell. On its own mesh of k-points, that structure's gap is zero in r²SCAN+rVV10 (a full calculation may find another magnetic order, and a gap that differs by about 1 eV).", "The magnetic order is undecided, since the lowest states are too close to rank with confidence. DFT often gives a metal weak moments that the real one lacks, so this one's may not be real."], "on_the_method": {"known_error": "On compounds with a large volume per atom in our tests, it missed measured formation enthalpies by 0.06 eV per atom and volumes by 1.7% on average. Its competing phases and elements may have used any of our builds. Put on one zero, their energies agreed within 0.13 meV per atom in nine of ten, but about one magnetic run in fifty ended in another state."}}, "run_times": {"relaxation_and_ground_state": ["The learned potential PET-MAD, first guess at the structure, which DFT may not use (5 atoms): 11 s on 4 vCPUs (AMD EPYC).", "r²SCAN+rVV10 single point, 8 runs: from 9 s (5 atoms, 256 k-points, light settings) to 38 s (5 atoms, 864 k-points, spin-polarised) on 4 vCPUs (Intel Xeon), summing to 3.1 min.", "r²SCAN+rVV10 single point, 2 runs (spin-polarised): 15 s (20 atoms, 64 k-points, light settings) and 25 s (10 atoms, 432 k-points) on 16 vCPUs (Intel Xeon).", "r²SCAN+rVV10 relaxation (5 atoms, 256 k-points, spin-polarised, 4 steps): 27 s on 4 vCPUs (Intel Xeon).", "r²SCAN+rVV10 relaxation (10 atoms, 128 k-points, spin-polarised, 7 steps): 25 s on 16 vCPUs (Intel Xeon).", "r²SCAN+rVV10 single point with band energies (5 atoms, 864 k-points, bands at 68 k-points, spin-polarised): 15 s on 16 vCPUs (Intel Xeon).", "r²SCAN+rVV10 single point with density of states (5 atoms, 108 k-points, 864-point k-mesh for the density of states, spin-polarised): 29 s on 4 vCPUs (Intel Xeon).", "r²SCAN+rVV10+SOC single point with density of states (5 atoms, 108 k-points, 864-point k-mesh for the density of states): 14 s on 16 vCPUs (Intel Xeon).", "Together these used 42 vCPU-minutes."]}}